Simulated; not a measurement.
{"formula": "WO(PO4)", "space_group": "C2/c", "property": "magnetic ground state among collinear orders", "method": {"name": "r²SCAN+U (U = 3 eV on W)", "program": "dft", "known_error": "On oxides and halides with a U in our tests, it told rightly whether a magnet has a net moment or is an antiferromagnet in 158 of 184, missed measured ordered moments by 0.3 μB on average, and gave an order to 10 of 11 that really have none. Its competing phases and elements may have used any of our builds. Put on one zero, their energies agreed within 0.13 meV per atom in nine of ten, but about one magnetic run in fifty ended in another state."}, "notes": ["The moments are spins alone, and a site's is that within a sphere whose radius is about 0.4 of its atom's shortest bond. That holds only a third to three quarters of a 4d or 5d ion's spin.", "A label such as O1 counts that element's sites, in the structure's order.", "The values with spin–orbit coupling rest on a further run, with no atom moved and the spins started along c. All the others leave it out.", "The gap in r²SCAN+U may be too narrow, but a U on Mo or W can also open a gap in a crystal that is really a metal.", "The magnetic orders were compared without spin–orbit coupling, which is strong on W, and can change which is lowest.", "A U can give moments to a compound with one d electron that really has none, as it does the metal SrVO₃, and VO₂, whose ions really pair."], "caution": "Some of these results are doubtful; see the notes after them.", "values": {"magnetic_order": "antiferromagnetic", "kind_of_order_is_decided_in_this_method": true, "net_moment_μB_per_formula_unit": 0.0, "site_moments_μB": {"W": [0.44, -0.44], "O1": [0.04, -0.04]}, "with_spin_orbit": {"sizes_of_spin_moments_μB": {"W": 0.43}}, "without_it_on_the_same_k_points": {"sizes_of_spin_moments_μB": {"W": 0.44}}, "list_of_orders": [{"order": "the ground state's order (spins opposed in none of the W–W pairs at 3.67 Å, all at 5.19 Å and all at 5.21 Å)", "energy_meV_per_magnetic_atom": -7.8}, {"order": "spins opposed in none of the W–W pairs at 3.67 Å, half at 5.19 Å and half at 5.21 Å", "energy_meV_per_magnetic_atom": -4.3}, {"order": "spins opposed in half of the W–W pairs at 3.67 Å, half at 5.19 Å and all at 5.21 Å", "energy_meV_per_magnetic_atom": -3.5}, {"order": "spins opposed in half of the W–W pairs at 3.67 Å, half at 5.19 Å and half at 5.21 Å", "energy_meV_per_magnetic_atom": -1.1}, {"order": "spins opposed in all of the W–W pairs at 3.67 Å, none at 5.19 Å and all at 5.21 Å", "energy_meV_per_magnetic_atom": 0.0}, {"order": "parallel spins", "energy_meV_per_magnetic_atom": 0}]}, "structure": {"cell": {"a": 7.436, "b": 7.293, "c": 7.34, "beta": 120.05}, "sites": [["W", "4a", 0, 0, 0], ["P", "4e", 0, 0.3836, 0.25], ["O", "4e", 0, 0.9372, 0.25], ["O", "8f", -0.0076, 0.2613, 0.0761], ["O", "8f", 0.1897, 0.5095, 0.3415]], "relaxed_in": "r²SCAN+U (U = 3 eV on W)", "starting_structure": "a calculated one from the Alexandria database"}, "ground_state": {"method": "r²SCAN+U", "program": "dft", "energy_above_hull_meV_per_atom": 15}, "notes_on_the_results": {"notes": ["By their coarse meshes of k-points, the list's energies can be several meV off.", "The crystal lies 15 meV per atom above another structure of this formula, one from the Materials Project in space group P2_12_12_1.", "Spins are parallel out to 3.67 Å, and opposed in all of the W–W pairs at 5.19 Å and in all at 5.21 Å. The spins form alternating (010) layers, 3.6 Å apart. The pairs that O bridges at over 140° are W–O–W at 3.67 Å (152°), all parallel.", "This is the lowest state found from ten collinear starts. The list's distances and energies, per W, are from rougher runs with fewer k-points, on the structure relaxed from parallel spins. With the full k-points, and relaxed only where that promised a gain, this state lies 7.8 meV per W below parallel spins. Relaxing this order promised next to no gain, so its structure is the one to which the parallel start relaxed. The list leaves out further states, from +1.4 up.", "The electrons with a U may settle in several states, and this is the lowest that a search found in this cell."]}}